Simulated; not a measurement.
{"material": "amorphous As₄₆Se₁₉Te₁₉S₁₆", "family": "infrared chalcogenide glasses", "design": {"base": "As", "second": "S", "second_percent": 16, "third": "Te", "third_percent": 19, "fourth": "Se", "fourth_percent": 19}, "nominal_atomic_percent": {"As": 46.0, "S": 16.0, "Se": 19.0, "Te": 19.0}, "method": "One cell of this glass, which learned potentials quenched from the melt and DFT then relaxed. One cell's values scatter about the glass's. The melts were cooled under a load, which was chosen to bring six trial glasses near their measured densities. So fast a quench leaves more disorder than a real glass has, and the composition may really crystallise or unmix. VASP then calculated the cells in r²SCAN+rVV10 at one k-point, without spin. A cell counts as relaxed if no force is over 0.15 eV/Å. A learned potential proposes how the ions follow a strain or a field, and directions in which it slides are pinned. That can leave one cell's modulus a fifth too high. The moduli are Voigt's averages, an upper bound. Neighbours are counted within 0.4 Å of the sum of their covalent radii but not across four-membered rings, and their means are over the atoms. The mean bond length averages each kind of bond's median. The formation energy is from the elements' crystals and molecules, whose runs had their own cutoff and k-meshes, with no correction. The electrons' responses are plain r²SCAN's. The spectrum is of independent electrons on a finer mesh, with the empty bands raised by HSE06's shift. Tauc's line is fitted where α is 100,000 to 400,000 per cm. The index is at 1550 nm, from that spectrum alone. The index leaves out the defects' absorption, below the Tauc gap or under 0.25 eV in r²SCAN. A nearly gapless cell's index can be a fifth from the others'.", "check_against_measurements": {"summary": "Against measurements on chalcogenide films and glasses, this method's mean error, and its root-mean-square error in a change, were: density 3% low and 4% (32 cases, and 1 with no value); Young's modulus 14% low and 20% (32 cases); index 7% high and 11% (18 cases); dielectric constant κ 4% high and 24% (8 cases, and 2 with no value); Tauc gap 22% low and 29% (27 cases). Over amorphous materials of all sorts, they were 1% high and 2% for 50 bond lengths, and 1% high and 13% for 53 coordination numbers. Between like materials the Tauc gap did no better than predicting no change. There were too few cases to judge dielectric constant κ. No formation energy or thermal conductivity was compared.", "properties": {"density": {"bar": "met", "least_change_taken_as_resolved": "10%"}, "Young's modulus": {"bar": "missed, with an error in a change of 20%, against a bar of 13% and 44% for predicting no change", "least_change_taken_as_resolved": "22%"}, "refractive index": {"bar": "missed, with an error in a change of 11%, against a bar of 3.5% and 22% for predicting no change", "least_change_taken_as_resolved": "13%"}, "mean bond length": {"bar": "missed, with an error in a change of 2.7% among films, against a bar of 2% and 22% for predicting no change", "least_change_taken_as_resolved": "4%"}, "mean coordination number": {"bar": "missed, with an error in a change of 13% (15% among films), against a bar of 10% and 69% for predicting no change", "least_change_taken_as_resolved": "17%"}}, "failed": {"Tauc gap, between like materials": "an error in a change of 29%, against a bar of 9% and 24% for predicting no change"}}, "atoms_in_the_cell": {"As": 46, "S": 16, "Se": 19, "Te": 19}, "density_g_per_cm3": 4.478, "youngs_modulus_gpa": 14.11, "mean_coordination": 2.46, "mean_bond_length_angstrom": 2.463, "formation_energy_ev_per_atom": 0.017, "static_dielectric_constant": 12.446, "refractive_index": 3.138, "tauc_gap_ev": 1.205, "bulk_modulus_gpa": 13.157, "shear_modulus_gpa": 5.34, "electronic_dielectric_constant": 9.218, "hse06_gap_between_levels_at_gamma_ev": 1.443, "failures": [], "structure_from_the_learned_potential": {"cubic_cell_side_angstrom": 14.23, "positions_angstrom": {"As": [[6.817, 1.924, 3.08], [8.091, 13.445, 7.952], [1.149, 5.921, 11.927], [6.516, 6.566, 0.435], [0.48, 0.448, 3.138], [9.515, 13.709, 4.279], [7.172, 7.034, 6.63], [10.622, 7.217, 13.965], [2.873, 12.833, 6.289], [9.059, 13.236, 0.209], [7.822, 11.904, 3.664], [7.696, 0.925, 5.173], [11.869, 0.858, 0.377], [2.824, 1.62, 10.549], [2.476, 6.789, 8.534], [0.314, 12.93, 8.816], [12.331, 12.678, 0.694], [13.332, 12.657, 2.953], [14.154, 3.78, 12.008], [2.54, 12.893, 11.25], [10.58, 9.474, 7.285], [3.59, 1.893, 1.3], [11.172, 9.628, 0.309], [7.223, 3.607, 8.004], [2.026, 14.163, 1.279], [4.271, 4.513, 10.92], [12.62, 3.77, 6.55], [9.008, 4.374, 1.644], [13.825, 12.895, 12.961], [11.086, 10.282, 3.946], [9.703, 13.32, 11.166], [3.648, 7.674, 12.825], [11.587, 2.184, 3.998], [1.643, 3.9, 3.63], [7.49, 9.974, 13.581], [12.382, 4.03, 13.707], [12.525, 4.01, 10.154], [13.209, 2.083, 2.092], [11.546, 0.944, 8.453], [0.059, 6.613, 5.677], [6.175, 13.159, 5.051], [4.365, 1.808, 3.7], [8.824, 6.49, 9.933], [12.75, 6.273, 0.521], [4.971, 0.462, 9.769], [1.967, 10.501, 11.6]], "S": [[11.716, 7.658, 8.109], [0.52, 4.614, 6.661], [3.637, 2.806, 12.292], [3.723, 12.771, 9.337], [7.425, 7.724, 12.887], [0.871, 11.127, 13.499], [9.746, 0.92, 1.267], [4.558, 5.825, 13.701], [8.091, 14.114, 12.569], [1.625, 7.906, 6.75], [9.572, 10.082, 1.774], [13.139, 1.84, 9.815], [3.694, 8.62, 9.126], [13.114, 1.741, 5.634], [7.444, 4.534, 14.223], [8.572, 12.027, 9.636]], "Se": [[9.672, 8.673, 5.167], [0.807, 0.716, 13.555], [9.599, 1.177, 9.87], [10.021, 12.872, 6.473], [10.98, 7.537, 10.19], [6.523, 11.861, 7.051], [11.797, 4.602, 4.432], [4.332, 9.425, 0.146], [2.748, 3.633, 9.233], [14.106, 7.533, 13.218], [7.83, 8.296, 8.586], [3.945, 4.054, 4.356], [0.48, 12.485, 6.39], [12.162, 12.896, 9.045], [9.495, 10.396, 12.418], [2.16, 3.813, 1.268], [5.647, 5.355, 7.432], [0.462, 7.005, 9.905], [1.174, 6.246, 3.517]], "Te": [[9.514, 4.928, 7.957], [3.217, 12.416, 3.686], [0.232, 10.407, 9.623], [5.182, 8.658, 5.962], [7.583, 4.338, 3.843], [6.181, 8.976, 3.43], [9.426, 6.925, 2.026], [3.726, 8.183, 2.386], [2.345, 1.115, 6.7], [1.01, 10.783, 3.054], [10.507, 3.926, 11.87], [4.98, 1.472, 7.303], [12.835, 10.06, 6.125], [5.416, 7.85, 10.778], [4.529, 13.259, 12.914], [12.797, 8.862, 2.568], [6.642, 3.316, 10.566], [5.615, 10.875, 11.784], [6.752, 12.944, 1.511]]}}, "structure_relaxed_by_dft": {"cubic_cell_side_angstrom": 14.299, "positions_angstrom": {"As": [[6.804, 1.922, 3.126], [8.181, 13.575, 7.984], [1.041, 6.089, 12.149], [6.453, 6.5, 0.425], [0.581, 0.501, 3.118], [9.567, 13.933, 4.34], [7.353, 6.972, 6.476], [10.515, 7.18, 14.066], [2.646, 12.675, 6.536], [9.002, 13.445, 0.154], [7.935, 12.055, 3.736], [7.642, 0.95, 5.247], [11.906, 0.856, 0.357], [2.766, 1.586, 10.631], [2.657, 6.699, 8.651], [0.208, 12.993, 9.143], [12.441, 12.773, 0.705], [13.454, 12.818, 2.959], [14.183, 3.865, 12.39], [2.618, 12.892, 11.397], [11.28, 9.566, 7.046], [3.636, 1.936, 1.261], [10.904, 9.67, 14.288], [7.136, 3.615, 8.064], [2.124, 14.24, 1.268], [4.126, 4.525, 10.831], [12.731, 3.78, 6.55], [8.97, 4.411, 1.7], [13.957, 12.992, 13.043], [11.007, 10.387, 3.526], [9.655, 13.662, 11.284], [3.728, 7.641, 12.684], [11.666, 2.275, 3.894], [1.63, 3.919, 3.651], [7.221, 9.868, 13.681], [12.313, 4.242, 13.947], [12.712, 3.923, 10.398], [13.319, 2.087, 2.015], [11.733, 1.018, 8.768], [0.182, 6.513, 5.829], [6.192, 13.193, 5.119], [4.328, 1.754, 3.711], [9.035, 6.644, 9.805], [12.802, 6.546, 0.503], [5.001, 0.463, 9.953], [1.983, 10.517, 11.709]], "S": [[11.84, 7.457, 7.687], [0.655, 4.464, 6.65], [3.537, 2.907, 12.315], [3.889, 12.744, 9.529], [7.401, 7.668, 12.959], [0.886, 11.198, 13.596], [9.817, 0.922, 1.331], [4.53, 5.792, 13.65], [7.97, 0.081, 12.644], [1.753, 7.789, 6.889], [9.527, 10.175, 1.728], [13.14, 1.683, 10.418], [3.794, 8.604, 9.159], [13.006, 1.707, 5.648], [7.389, 4.477, 0.041], [8.737, 12.233, 9.711]], "Se": [[9.644, 9.328, 5.273], [0.905, 0.725, 13.625], [9.596, 1.343, 9.924], [10.162, 13.169, 6.552], [11.302, 7.505, 9.818], [6.706, 11.887, 7.091], [11.955, 4.672, 4.429], [4.196, 9.41, 0.057], [2.706, 3.483, 9.159], [13.766, 7.716, 12.956], [8.033, 8.357, 8.347], [3.933, 4.009, 4.38], [0.217, 12.697, 6.69], [12.119, 12.956, 9.245], [9.362, 10.405, 12.583], [2.207, 3.843, 1.271], [5.698, 5.452, 7.375], [0.573, 6.883, 9.931], [1.268, 6.304, 3.611]], "Te": [[9.506, 4.801, 8.02], [3.181, 12.383, 3.895], [0.272, 10.429, 9.722], [5.424, 8.7, 5.88], [7.532, 4.336, 3.906], [6.217, 9.199, 3.317], [9.285, 6.984, 2.052], [3.762, 8.232, 2.303], [2.383, 0.956, 6.819], [1.08, 10.925, 2.916], [10.58, 4.21, 11.964], [5.035, 1.31, 7.429], [13.429, 9.91, 5.465], [5.564, 7.827, 10.698], [4.566, 13.06, 13.16], [12.676, 8.393, 3.214], [6.581, 3.46, 10.632], [5.774, 10.93, 11.711], [6.804, 13.077, 1.593]]}}, "run_times": ["melt and quench on a learned NEP in LAMMPS, and an anneal on PET-MAD-S 1.6, 6 runs (100 atoms): 1,164 to 1,198 s each on 4 vCPUs (AMD EPYC).", "r²SCAN+rVV10 relaxation in VASP, 6 runs (100 atoms): 826 to 1,641 s each on 16 vCPUs (AMD EPYC).", "r²SCAN response to a field in VASP, 4 runs (100 atoms): 2,037 to 7,406 s each on 16 vCPUs (AMD EPYC).", "r²SCAN+rVV10 force constants in VASP, 4 runs (100 atoms): 490 to 729 s each on 16 vCPUs (AMD EPYC, Intel Xeon).", "r²SCAN+rVV10 elastic constants in VASP, 6 runs (100 atoms): 923 to 1,245 s each on 16 vCPUs (AMD EPYC).", "HSE06 levels in VASP, 4 runs (100 atoms): 208 to 259 s each on 16 vCPUs (AMD EPYC).", "r²SCAN optical spectrum in VASP, 4 runs (100 atoms): 565 to 2,034 s each on 16 vCPUs (AMD EPYC, Intel Xeon)."]}